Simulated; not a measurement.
{"material": "amorphous Al₅₃Zr₄₇ oxide", "nominal_atomic_percent": {"Al": 19.38, "O": 63.44, "Zr": 17.18}, "how_its_cells_were_made": "The learned potential PET-MAD-S 1.6 cooled 6 melts of about 101 atoms (starting temperature 3000 to 3900 K) at 66 to 86 K/ps, with its pressure corrected to DFT's, to 45% of their starting temperature, and then to 300 K in a few ps. VASP, in r²SCAN+rVV10 without spin, then relaxed each glass's atoms and volume at 0 K. Springs kept the hot anions from pairing. So fast a quench leaves more disorder than a real glass has, and the composition may really crystallise or unmix.", "cell": "Number 2 of 6. One cell's values scatter about the glass's.", "atoms_in_the_cell": {"Al": 20, "O": 66, "Zr": 18}, "structure": {"method": "A learned potential's quench, last relaxed in r²SCAN+rVV10 by our DFT code.", "cubic_cell_side_angstrom": 10.514, "positions_angstrom": {"Al": [[5.94, 9.75, 0.52], [0.82, 3.26, 2.84], [6.72, 1.07, 5.72], [4.25, 8.27, 9.55], [8.98, 10.33, 4.66], [5.38, 7.14, 4.29], [9.84, 5.96, 8.65], [8.53, 3.17, 4.36], [5.87, 6.32, 1.27], [8.93, 9.5, 10.4], [6.28, 9.94, 3.6], [0.98, 0.47, 2.47], [0.03, 5.65, 4.36], [4.6, 6.48, 7.16], [9.36, 7.9, 6.18], [1.43, 8.13, 7.92], [1.48, 0.47, 5.62], [2.32, 5.91, 5.56], [0.92, 8.69, 4.27], [7.69, 5.88, 6.26]], "O": [[3.11, 4.24, 0.09], [0.32, 1.57, 6.35], [5.93, 5.26, 7.1], [0.41, 3.96, 1.22], [9.65, 6.09, 10.44], [9.94, 4.04, 3.72], [1.33, 0.76, 0.71], [9.56, 8.5, 4.25], [1.71, 9.15, 2.67], [4.75, 6.51, 2.69], [10.03, 6.39, 2.58], [2.69, 0.77, 7.16], [7.72, 7.62, 6.81], [1.33, 6.94, 4.5], [5.19, 8.09, 6.73], [2.53, 6.66, 1.52], [9.43, 2.67, 8.23], [7.53, 9.06, 0.83], [4.83, 3.94, 3.48], [5.14, 9.88, 2.14], [8.56, 3.21, 0.33], [8.49, 9.34, 8.75], [2.9, 3.76, 7.84], [3.22, 9.26, 0.24], [7.73, 3.26, 2.76], [9.46, 9.74, 6.35], [3.78, 2.92, 5.58], [5.65, 9.41, 9.26], [7.83, 4.05, 5.7], [6.08, 2.6, 6.39], [4.1, 5.93, 5.36], [10.0, 8.75, 1.07], [6.66, 8.18, 3.44], [7.13, 9.88, 5.29], [0.65, 9.71, 8.64], [3.87, 1.52, 9.45], [5.73, 1.09, 4.11], [10.06, 1.72, 2.18], [8.39, 1.54, 4.93], [3.1, 8.95, 8.24], [3.88, 2.51, 1.79], [0.32, 0.02, 4.19], [5.24, 0.27, 6.77], [6.31, 1.13, 0.63], [3.05, 0.32, 4.73], [1.58, 9.12, 5.98], [7.56, 6.3, 1.7], [5.85, 3.04, 8.83], [9.16, 0.74, 10.38], [5.5, 4.67, 0.83], [4.21, 8.53, 4.3], [6.6, 5.99, 4.75], [7.63, 0.92, 7.43], [1.81, 1.87, 3.23], [1.49, 7.13, 9.55], [9.26, 6.26, 5.39], [5.17, 7.79, 0.59], [0.62, 4.72, 8.69], [8.42, 5.22, 7.92], [2.57, 6.66, 7.15], [2.02, 4.5, 3.29], [1.1, 1.84, 8.93], [8.07, 10.34, 2.96], [10.37, 7.3, 7.56], [1.04, 4.68, 5.76], [4.31, 6.56, 8.95]], "Zr": [[7.54, 3.34, 7.78], [4.29, 2.11, 7.46], [9.64, 0.53, 7.91], [8.42, 8.04, 2.52], [6.86, 9.34, 7.49], [2.31, 0.17, 9.45], [0.67, 7.13, 0.91], [3.86, 1.97, 3.76], [0.95, 3.27, 7.29], [3.54, 4.78, 2.06], [0.0, 2.34, 0.01], [4.99, 2.75, 0.16], [8.03, 1.55, 1.67], [3.64, 8.41, 2.15], [8.92, 4.76, 1.56], [2.6, 5.37, 9.11], [5.54, 4.28, 5.25], [3.75, 9.5, 6.2]]}}, "density": {"method": "The volume that VASP's r²SCAN+rVV10 gave after the learned potential's quench.", "known_error": "It was 4% from the measured density (root mean square) in 45 oxide glasses and dense films.", "g_per_cm3": 4.63}, "thermal_conductivity": {"method": "Calculated by the harmonic theory of Allen and Feldman, in r²SCAN+rVV10 without spin, by our plane-wave PAW DFT code. That relaxed the cell's atoms again at its volume, to 0.003 eV/Å, and found its force constants by perturbation theory, at 500 eV and Γ. They were interpolated to 4×4×4 wavevectors, with the long-ranged forces of the Born charges. A mode's diffusivity sums its couplings to the others by the heat flux, and we gave that sum's delta function a Gaussian's standard deviation of 1.3 meV, which is four spacings of the lower half of the modes. The modes have Bose–Einstein statistics, and the structure is frozen at every temperature. Anharmonicity, the long free paths of sound waves, any electrons' heat and a film's interfaces are left out.", "known_error": "It usually reads low, and it failed its check on films. For about 55 bulk oxide glasses at room temperature, it gave a median 0.8 of the measured value, and 0.65 to 1.1 for eight in ten. About a quarter of those were measured as diffusivities, which we multiplied by our own heat capacities. For 19 oxide and nitride films the median was 0.8 too, but that range was 0.5 to 1.6, and it predicted the changes between one laboratory's films no better than assuming none. In–Zn and In–Ga–Zn oxides read 0.45 to 0.75, and no oxide of Hf or Zr could be checked. Other temperatures are nearly unchecked, and the cold values can be much lower still, as Si₃N₄'s was at 100 K.", "at_300_k_w_per_m_k": 1.18, "along_x_y_and_z_at_300_k_w_per_m_k": [1.14, 1.24, 1.17], "by_temperature_w_per_m_k": {"100 K": 0.474, "150 K": 0.734, "200 K": 0.933, "250 K": 1.08, "300 K": 1.18, "400 K": 1.32, "500 K": 1.39, "600 K": 1.44}}, "dielectric_response": {"method": "Perturbation theory in r²SCAN+rVV10 by our DFT code, on a shifted 2×2×2 mesh, with the ions' part from the harmonic modes at Γ. One soft mode can dominate that part in a cell.", "known_error": "These weren't themselves checked against measurements. In 356 oxide cells both constants were a median 2% above those of a method in VASP, whose static constant erred by about 25% against measured oxides. That one was 1.6 to 1.8 times too high for five of nine films with much La or Zr, and only 0.4 to 0.6 of the four highest measured constants, those of Nb₂O₅, SrTa₂O₆, LaLuO₃ and a bismuth borate.", "electronic_dielectric_constant": 3.92, "static_dielectric_constant": 16.6, "mean_born_charges_e": {"Al": 3.04, "O": -2.26, "Zr": 4.91}}, "run_times": ["r²SCAN+rVV10 relaxation, perturbation theory with a field and Allen–Feldman sums in our DFT code (104 atoms): 495 s on 16 vCPUs (AMD EPYC)."]}